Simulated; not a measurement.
{"formula": "C14H15ClN2OPd", "space_group": "P-1", "property": "Bader charges", "method": {"name": "r²SCAN+rVV10, with Bader's analysis of the density", "program": "our DFT code", "known_error": "In our tests on over 100 crystals, our DFT code's and VASP's mean charges of an element differed by 0.01 e in the median, and by about 0.3 e at most, in perchlorates, where our DFT code's match a calculation with all the electrons."}, "notes": ["Sites are numbered by element in the order of the structure's list, and are given only where an element's atoms differ by 0.05 e or more.", "A Bader charge is not an oxidation state: in a salt it's usually smaller, and in an alloy it also counts how the atoms share the space.", "Our own script averages the atoms' charges, and gives any maximum of the density on a bond between two like atoms of a non-metal or metalloid to those atoms.", "The remaining notes are on the crystal's structure and ground state.", "In a crystal of molecules, the gap in r²SCAN+rVV10 was typically 35 to 45% narrower than by G₀W₀ in our tests."], "structure": {"cell": {"a": 9.055, "b": 9.07, "c": 9.977, "alpha": 90.13, "beta": 108.75, "gamma": 115.63}, "sites": [["N", "2i", 0.2209, 0.3055, 0.0781], ["N", "2i", 0.2741, 0.1384, 0.7316], ["H", "2i", 0.0592, 0.1116, 0.6058], ["H", "2i", 0.0948, 0.8019, 0.858], ["H", "2i", 0.1692, 0.4076, 0.5318], ["H", "2i", 0.1663, 0.5842, 0.4543], ["H", "2i", 0.1721, 0.6591, 0.6996], ["H", "2i", 0.1913, 0.5034, -0.0047], ["H", "2i", 0.1893, 0.6217, 0.2186], ["H", "2i", 0.2369, 0.1093, 0.1761], ["H", "2i", 0.2373, 0.211, 0.4059], ["H", "2i", 0.2794, 0.8986, 0.114], ["H", "2i", 0.3258, 0.9791, 0.546], ["H", "2i", 0.3667, 0.5793, 0.5434], ["H", "2i", 0.4455, 0.6342, 0.7914], ["H", "2i", 0.4564, 0.8577, 0.3917], ["H", "2i", 0.4975, 0.958, 0.6807], ["Pd", "2i", 0.2391, 0.2259, 0.8962], ["C", "2i", 0.2052, 0.445, 0.0899], ["C", "2i", 0.206, 0.5106, 0.2156], ["C", "2i", 0.2126, 0.7869, 0.8996], ["C", "2i", 0.2229, 0.4316, 0.3352], ["C", "2i", 0.2308, 0.2245, 0.1909], ["C", "2i", 0.2322, 0.2831, 0.3195], ["C", "2i", 0.2298, 0.5037, 0.4734], ["C", "2i", 0.2582, 0.7099, 0.8106], ["C", "2i", 0.3192, 0.8453, 0.0432], ["C", "2i", 0.4105, 0.1142, 0.7547], ["C", "2i", 0.4145, 0.6967, 0.8629], ["C", "2i", 0.4446, 0.0435, 0.6403], ["C", "2i", 0.4728, 0.238, 0.9959], ["C", "2i", 0.4743, 0.832, 0.0957], ["O", "2i", 0.1549, 0.0938, 0.5939], ["Cl", "2i", 0.0442, 0.8046, 0.2657]], "relaxed_in": "r²SCAN+rVV10", "starting_structure": "a measured one from the Crystallography Open Database"}, "values": {"mean_charges_e": {"N": -0.97, "H": 0.1, "Pd": 0.63, "C": 0.09, "O": -0.76, "Cl": -0.68}, "charges_of_unlike_sites_e": {"N1": -1.29, "N2": -0.64, "H1": 0.62, "H2": 0.05, "H3": 0.05, "H4": 0.04, "H5": 0.04, "H6": 0.11, "H7": 0.1, "H8": 0.1, "H9": 0.1, "H10": 0.06, "H11": 0.08, "H12": 0.03, "H13": 0.04, "H14": 0.05, "H15": 0.05, "C1": 0.51, "C2": -0.02, "C3": -0.03, "C4": -0.01, "C5": 0.5, "C6": -0.04, "C7": -0.03, "C8": -0.06, "C9": -0.04, "C10": 0.62, "C11": -0.05, "C12": -0.02, "C13": -0.11, "C14": 0.0}, "mean_basin_volumes_Å3": {"N": 11.9, "H": 6.4, "Pd": 22.1, "C": 10.4, "O": 15.1, "Cl": 33.9}}, "ground_state": {"method": "r²SCAN+rVV10", "program": "our DFT code", "energy_above_hull_meV_per_atom": 233, "magnetic_order": "none"}, "notes_on_the_results": {"notes": ["The basins leave out 3% of the cell, where the density is under 0.001 electrons per bohr³."]}, "run_times": {"this_property": ["Our DFT code, r²SCAN+rVV10 single point with Bader charges (68 atoms, 4×4×4 k-mesh): 44 s on 16 vCPUs (Intel Xeon)."]}}